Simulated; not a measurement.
{"formula": "CdAl4Sb4S", "space_group": "R3m", "property": "surface energy and band edges", "of": {"face": "(1 0 -1 1)", "terminations": ["half a plane of Al, with Sb at 0.19 Å and Cd at 0.73 Å beneath it as cut", "half a plane of Al, with S at 0.58 Å beneath it as cut"]}, "method": {"name": "r²SCAN+rVV10 on a slab", "program": "dft"}, "notes": ["The cut leaves half of one plane on each side, and a face that ends in a whole plane can have very different values.", "The cut breaks 6.6 Al–Sb (2.65 to 2.67 Å) and 2.6 Cd–S (2.65 Å) bonds per nm², for the two new faces together.", "The slab's two sides differ, so its energy and stress are their means, and any pair of numbers is in the order of the terminations.", "The slab is bare and stoichiometric. A learned potential (PET-OMat) chose its cut.", "The values leave out spin–orbit coupling.", "The remaining notes are on the crystal's structure and ground state.", "Without spin–orbit coupling, a narrow gap in r²SCAN+rVV10 of a compound of Sb, Te, Hg or Tl can be too wide as well as too narrow.", "With spin–orbit coupling a gap in r²SCAN+rVV10 is usually too narrow, so it needn't be nearer the real one than the gap without."], "caution": "Some of these results are doubtful; see the notes after them.", "structure": {"cell": {"a": 4.325, "c": 52.529}, "sites": [["Cd", "3a", 0, 0, 0], ["Al", "3a", 0, 0, 0.1961], ["Al", "3a", 0, 0, 0.3936], ["Al", "3a", 0, 0, 0.5973], ["Al", "3a", 0, 0, 0.7948], ["Sb", "3a", 0, 0, 0.1452], ["Sb", "3a", 0, 0, 0.5465], ["Sb", "3a", 0, 0, 0.744], ["Sb", "3a", 0, 0, 0.9475], ["S", "3a", 0, 0, 0.3504]], "relaxed_in": "r²SCAN+rVV10", "starting_structure": "a calculated one, made by putting other elements into a structure from the Materials Project or the Crystallography Open Database and relaxing it with the learned potential PET-OMat", "slab": {"atoms": 100, "thickness_A": 18.7, "surface_cell": {"a": 8.65, "b": 17.69, "gamma": 97.0}}}, "values": {"mean_surface_energy_J_per_m2": null, "ionisation_energy_eV": null, "electron_affinity_eV": null}, "ground_state": {"method": "r²SCAN+rVV10", "program": "dft", "energy_above_hull_meV_per_atom": 16, "magnetic_order": "none"}, "notes_on_the_results": {"notes": ["As cut, the slab has an electric field inside, from a polar cut or from charge that passes between its sides, and it wasn't relaxed. Another termination of this face needn't have one. Such a field tilts a slab's levels, and makes its energy depend on its thickness. So its figures are unreliable, and none is given as a value."], "on_the_method": {"known_error": "None applies, since it gives no value."}}, "run_times": {"this_property": ["The learned potential PET-OMat, first guess at the structure, which DFT may not use (10 atoms): 13 s on 4 vCPUs (AMD EPYC).", "The learned potential PET-OMat, screening and relaxations of candidate slabs, 5 runs (at most 128 atoms): from 34 s (1 face) to 5.0 min (14 faces) on 16 vCPUs (AMD EPYC), summing to 10 min.", "r²SCAN+rVV10 relaxation in a fixed cell, 5 runs (cell with vacuum): from 48 s (50 atoms, 6 k-points, 5 steps) to 5.6 min (100 atoms, 6 k-points, 7 steps) on 16 vCPUs (AMD EPYC), summing to 14 min.", "r²SCAN+rVV10 relaxation in a fixed cell (80 atoms, 6 k-points, cell with vacuum, 5 steps): 6 s on one H100 GPU.", "r²SCAN+rVV10 relaxation in a fixed cell (160 atoms, 9 k-points, cell with vacuum, 6 steps): 7.0 min on 32 vCPUs (AMD EPYC).", "r²SCAN+rVV10 single point, 29 runs: from 19 s (20 atoms, 72 k-points) to 14 min (160 atoms, 7 k-points, cell with vacuum) on 16 vCPUs, summing to 84 min.", "r²SCAN+rVV10 single point, 5 runs: from 22 s (10 atoms, 112 k-points) to 77 s (20 atoms, 56 k-points) on 4 vCPUs, summing to 3.7 min.", "r²SCAN+rVV10 single point, 2 runs: 4 s (20 atoms, 112 k-points) and 4 s (40 atoms, 28 k-points, cell with vacuum) on one H100 GPU.", "r²SCAN+rVV10 single point with band energies (80 atoms, 8 k-points, bands at 17 k-points, cell with vacuum): 8 s on one H100 GPU.", "r²SCAN+rVV10 single point with band energies, 2 runs (10 atoms, bands at 1 k-point): 5 s (100 k-points) and 11 s (64 k-points) on 4 vCPUs (AMD EPYC).", "r²SCAN+rVV10 single point with band energies, 2 runs (bands at 15 k-points, cell with vacuum): 4.1 min (80 atoms, 7 k-points) and 19 min (160 atoms, 13 k-points) on 16 vCPUs (AMD EPYC).", "HSE06 single point (10 atoms, 64 k-points): 20 s on 16 vCPUs (AMD EPYC).", "HSE06 single point, 2 runs (50 atoms, cell with vacuum): 15 min (3 k-points) and 37 min (4 k-points) on 16 vCPUs (AMD EPYC).", "HSE06 single point, out of memory (100 atoms, 5 k-points, cell with vacuum): 23 s on 16 vCPUs (AMD EPYC).", "Together these used 53 vCPU-hours and 23 s of an H100.", "These runs were for 8 cuts of its faces together."]}}